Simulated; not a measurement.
{"formula": "SrAg6P2", "space_group": "P4/mmm", "property": "electric field gradients and quadrupole couplings", "method": {"name": "r²SCAN", "program": "dft", "known_error": "In our tests on 74 crystals, 83 quadrupole couplings of various elements lay typically 10% from the measured ones, and within 25% four times in five, though small ones can be far off."}, "notes": ["The gradients are for atoms at rest. Vzz is the tensor's principal value of largest size. A coupling is the size of eQVzz/h, for the isotope's tabulated quadrupole moment Q (Stone, IAEA, INDC(NDS)-0833, 2021). A site's number counts its element's sites in the structure's order."], "caution": "Some of these results are doubtful; see the notes after them.", "structure": {"cell": {"a": 4.199, "c": 9.575}, "sites": [["Sr", "1a", 0, 0, 0], ["Ag", "1b", 0, 0, 0.5], ["Ag", "1d", 0.5, 0.5, 0.5], ["Ag", "4i", 0, 0.5, 0.289], ["P", "2h", 0.5, 0.5, 0.1182]], "relaxed_in": "r²SCAN", "starting_structure": "a calculated one from the Alexandria database"}, "values": {"sites": {"Sr": {"Vzz_1e21_V_per_m2": 1.11, "asymmetry": 0.0, "Vzz_axis": "along c", "isotope": "87Sr", "quadrupole_coupling_size_MHz": 8.18, "highest_NQR_line_MHz": 1.36}, "Ag1": {"Vzz_1e21_V_per_m2": -1.46, "asymmetry": 0.0}, "Ag2": {"Vzz_1e21_V_per_m2": 1.08, "asymmetry": 0.0}, "Ag3": {"Vzz_1e21_V_per_m2": 2.52, "asymmetry": 0.02}, "P": {"Vzz_1e21_V_per_m2": 8.63, "asymmetry": 0.0}}}, "ground_state": {"method": "r²SCAN", "program": "dft", "energy_above_hull_meV_per_atom": 49, "magnetic_order": "none"}, "notes_on_the_results": {"notes": ["At Ag1, Ag2, Ag3 and P, a coarser mesh of k-points may change the gradient by up to a quarter, or by 0.04 × 10²¹ V/m² where it is small."]}, "run_times": {"this_property": ["r²SCAN single point with electric field gradients (9 atoms, 2,352 k-points): 15 s on 16 vCPUs (AMD EPYC).", "r²SCAN single point with electric field gradients (9 atoms, 1,152 k-points): 25 s on 4 vCPUs (AMD EPYC).", "Together these used 5.7 vCPU-minutes."]}}